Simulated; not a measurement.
{"formula": "Zr2MoAl", "space_group": "P4/mmm", "property": "optical response and colour of a metal", "method": {"name": "r²SCAN", "program": "dft", "known_error": "In our tests on 21 metals, its reflectance near 633 nm missed the measured one by 4 percentage points in the median, but by 19 to 28 in copper, TiN and AuAl₂, and in an earlier test by 38 in VN."}, "notes": ["The spectrum is that of independent particles, without local fields or spin–orbit coupling. The free electrons' damping isn't calculated, but taken as 0.1 eV. The transitions between bands are smeared by 0.1 eV, and their lifetimes, which would smooth peaks and dips, are left out.", "A reflectance is a flat surface's at normal incidence, and the colour is that of its mirror reflection in daylight. They and ε are means over polarisations. The film is free-standing and has that mean ε, and the sunlight is AM1.5G. The sphere is far smaller than the wavelength, and a value for a range is a mean over photon energy. The dip is the lowest clear local minimum from 390 to 750 nm, and its place is only rough.", "The lowest plasmon is taken as the first energy at which ε₁ rises through zero with an ε₂ under 2, or under 5 if that zero is sharp. The strongest peak of energy loss can lie far higher. Over 8 eV ε₁ often grazes zero, so the plasmon can be many eV wide, and another zero could have counted. Its energy hasn't been tested against measurement."], "structure": {"cell": {"a": 3.443, "c": 6.442}, "sites": [["Zr", "2g", 0, 0, 0.2381], ["Mo", "1c", 0.5, 0.5, 0], ["Al", "1d", 0.5, 0.5, 0.5]], "relaxed_in": "r²SCAN", "starting_structure": "a calculated one from the Alexandria database"}, "values": {"unscreened_plasma_energy_of_free_electrons_eV": 4.15, "least_unscreened_plasma_energy_over_polarisations_eV": 3.22, "polarisation_of_plasmon_and_onset": "across c", "lowest_plasmon_eV": 17.93, "interband_onset_eV": null, "reflectance_percent": {"450 nm": 59, "550 nm": 52, "633 nm": 52, "650 nm": 52}, "permittivity_at_633_nm": {"ε1": 9.4, "ε2": 23}, "dip_in_reflectance": {"wavelength_nm": 530, "reflectance_percent": 52}, "interband_ε2": {"0.5 eV": 47, "0.75 eV": 35, "1 eV": 28, "1.25 eV": 22, "1.5 eV": 24, "2 eV": 23, "3 eV": 26, "5 eV": 8.6}, "colour_CIELAB": {"L*": 77, "a*": 2, "b*": -5, "C*": 6}, "sunlight_absorbed_by_an_opaque_piece_percent": 44, "daylight_through_a_10_nm_film_percent": 18, "width_of_hyperbolic_range_eV": 0.0, "absorption_of_a_small_sphere_in_water_um2_per_um3": {"400 to 700 nm": 8.8, "700 to 1350 nm": 4.7}, "mean_interband_ε2_from_800_to_2500_nm": 30}, "ground_state": {"method": "r²SCAN", "program": "dft", "energy_above_hull_meV_per_atom": 44, "magnetic_order": "none"}, "notes_on_the_results": {"notes": ["The free electrons' plasma energy is 4.15 eV (4.5 across c and 3.2 along c). The plasmon is given for light polarised across c, where the crystal conducts best. That polarisation's ε₁ first rises through zero at 1.07 eV, but with an ε₂ of 27 that is too damped to count as a plasmon. The lowest zero that is sharp, or has little loss, is the plasmon at 17.93 eV.", "Up to 8 eV, the mean ε₂ of the transitions between bands has a local peak of 30 at 2.6 eV. For light polarised across c, the ε₂ of the transitions between bands is already over 1 at 0.3 eV, the lowest energy that is looked at, so no onset is given. A clear window, in which it stays under 1 just above the plasmon, is looked for only where the plasmon lies under 5 eV.", "The absorption of a small sphere of it in water has no strong, clear peak between 0.5 and 5 eV, but rises to 59 μm² per μm³ by 5 eV. The sphere's plasmon needs ε₁ near −3.5 and a small ε₂.", "From 0.77 eV to 1.06 eV, ε₁ is negative for one polarisation and positive for another, and that is the widest of several such stretches. But to count as hyperbolic it has to be larger in size than ε₂ in both, and no such range is 0.05 eV wide. Within that stretch it comes nearest at 0.90 eV, where ε is −4.2 + 32i across c and 2.2 + 35i along c."]}, "run_times": {"this_property": ["r²SCAN single point with independent-particle optics (4 atoms, 810 k-points, 405-point k-mesh for the optics, 59 bands, k·p interpolation between the k-points): 39 s on 4 vCPUs (AMD EPYC)."]}}